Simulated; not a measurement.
{"formula": "LaTcNiSi2", "space_group": "I-4m2", "property": "electric field gradients and quadrupole couplings", "method": {"name": "r²SCAN", "program": "our DFT code", "known_error": "In our tests on 74 crystals, 83 quadrupole couplings of various elements lay typically 10% from the measured ones, and within 25% four times in five, though small ones can be far off."}, "notes": ["The gradients are for atoms at rest. Vzz is the tensor's principal value of largest size. A coupling is the size of eQVzz/h, for the isotope's tabulated quadrupole moment Q (Stone, IAEA, INDC(NDS)-0833, 2021).", "The gradient at Ni is less sure than the known error says. In our repeats of gradients over 0.3 × 10²¹ V/m² that passed our other checks, our DFT code's and VASP's sizes differed by over a quarter at 17 of 48 sites of Ni and 12 of 44 of Ir, against 4% of all others."], "caution": "Some of these results are doubtful; see the notes after them.", "values": {"sites": {"La": {"Vzz_1e21_V_per_m2": -9.33, "asymmetry": 0.0, "Vzz_axis": "along c", "isotope": "139La", "quadrupole_coupling_size_MHz": 46.4, "highest_NQR_line_MHz": 9.95}, "Tc": {"Vzz_1e21_V_per_m2": -0.43, "asymmetry": 0.0, "isotope": "99Tc", "quadrupole_coupling_size_MHz": 1.33, "highest_NQR_line_MHz": 0.222}, "Ni": {"Vzz_1e21_V_per_m2": -0.58, "asymmetry": 0.0, "isotope": "61Ni", "quadrupole_coupling_size_MHz": 2.29, "highest_NQR_line_MHz": 1.14}, "Si": {"Vzz_1e21_V_per_m2": -3.61, "asymmetry": 0.64}}}, "structure": {"cell": {"a": 4.111, "c": 10.273}, "sites": [["La", "2a", 0, 0, 0], ["Tc", "2c", 0, 0.5, 0.25], ["Ni", "2d", 0, 0.5, 0.75], ["Si", "4e", 0, 0, 0.3653]], "relaxed_in": "r²SCAN", "starting_structure": "a calculated one from the Open Quantum Materials Database"}, "ground_state": {"method": "r²SCAN", "program": "our DFT code", "energy_above_hull_meV_per_atom": 0, "magnetic_order": "none"}, "notes_on_the_results": {"notes": ["At Tc, Ni and Si, a coarser mesh of k-points may change the gradient by up to a quarter, or by 0.04 × 10²¹ V/m² where it is small."]}, "run_times": {"this_property": ["Our DFT code, r²SCAN single point with electric field gradients, 2 runs (5 atoms): 41 s (2,048 k-points) and 46 s (4,608 k-points) on 4 vCPUs (Intel Xeon)."]}}